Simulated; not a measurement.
{"subject": "a clean grain boundary", "material": "Re (hcp)", "boundary": "(10-14)[1-210] symmetric tilt boundary", "method": "Plane-wave PAW DFT in our DFT code, at 0 K, without vibrations or spin–orbit coupling. The cell is a periodic bicrystal of 56 atoms, with two equivalent boundaries about 14 Å apart. r²SCAN relaxed its atoms (to 0.01 eV/Å, from a shaken start in place of the program's test for saddles) and its third vector, with the other two held at r²SCAN's bulk lattice. The boundary's energy is the bicrystal's excess over the perfect crystal, on the same k-points in the plane. The work of separation is the energy to part one boundary into two faces in the same repeat, so it has no plastic work and no larger reconstruction. The faces are as the cut leaves them, and may keep part of the boundary. r²SCAN relaxed the faces on a coarser mesh, and their energy is on the bicrystal's. The values in PBEsol and RPBE are single points on r²SCAN's structures, scaled evenly to each method's own bulk volume. The bicrystal's mesh has 112 k-points, a Gaussian smearing of 0.15 eV is extrapolated to none, and the smooth cutoff's middle is 450 eV in r²SCAN, 450 eV in PBEsol and 450 eV in RPBE. The search for lower electronic states was on for these energies.", "search": "Potentials only proposed the structures. 3,036 trials, many with annealing, varied the grains' slide and the boundary's number of atoms, in repeats of up to 2 coincidence cells. Most ran on the learned potential NEP89, and the learned potential PET-MAD ranked the best. The first two searches, which were independent, did not end on the same energy. r²SCAN relaxed 3 candidates, and this is the lowest that ended soundly, or the simplest within 0.003 J/m² plus 0.7% of it. The cut is the weakest that the potential found among 30 flat and wavy ones, with the two weakest compared in r²SCAN.", "lab_check": "This sort missed its lab check, of clean boundaries in metals. The median of three of our higher-energy boundaries stood for a polycrystal. The energies were measured hot, and ours are at 0 K. Works of separation are unchecked.", "our_tests": "These are of samples from all our crystals. Of 62 boundaries searched again, about three times as long and from other seeds, 4 fell by 3 to 5% in energy and no other by over 1%. In 30, grains 1.7 times as thick changed the energy by 1.3% on average (at most 6.5%), and the excess volume by 0.03 Å (10% of its mean). Relaxing 13 again, with no symmetry and the program's own tolerances and test for saddles, left 12 within 0.5%, while one grain of the other transformed. On six, VASP's r²SCAN was within 3% of our DFT code's in the work of separation, and in the energy within 4%, or 0.003 J/m² for a twin of 0.02.", "geometry": {"relation": "The upper grain is the lower one turned by 180° about the boundary's normal.", "disorientation_deg": 50, "lower_grain's_directions": {"x": "[1-210]", "y": "[20-2-1]"}, "r²SCAN_lattice_constants_A": [2.758, 2.758, 4.462], "in_series": ["symmetric tilt about [1-210], at 50° (the tilt angle, which is 0° on (0001))", "twins by 180° about the boundary's normal"]}, "boundary_energy_J_m2": {"r²SCAN": 1.396, "PBEsol": 1.498, "RPBE": 1.338}, "work_of_separation_J_m2": {"r²SCAN": 5.46, "PBEsol": 5.82, "RPBE": 4.74}, "agreement": "The methods agree on the sign of the boundary's energy, and span 11% of r²SCAN's value. The methods agree on the sign of the work of separation, and span 20% of r²SCAN's value.", "r²SCAN_plain_faces": {"about": "r²SCAN relaxed the perfect crystal's slab, 14 Å thick or more and in its smallest repeat, at the flat cut on this plane that the potential found weakest. Where the grains' planes differ, it's the mean of their two slabs. The work to those faces is the work of that cleaving less the boundary's energy.", "work_of_cleaving_the_perfect_crystal_J_m2": 6.96, "work_of_separation_to_those_faces_J_m2": 5.57}, "r²SCAN_form": {"about": "A bond joins atoms within 3.32 Å. An atom is disturbed if its nearest shells, of twelve or more atoms, lie, as a root mean square, over a tenth of the shortest bond from their places in either grain. A hole's radius is the distance from its middle to the nearest nucleus. Counts are for one boundary.", "excess_volume_A3_per_A2": 0.09, "repeat_in_coincidence_cells": 1, "repeat's_area_A2": 29.1, "the_boundary's_plane_is": "no mirror or glide plane", "disturbed_atoms_per_nm2": 37.8, "net_bonds_missing_per_nm2": 3.4, "bonds_cut_in_separation_per_nm2": 55.0, "shortest_distances_A": {"bicrystal": {"Re–Re": 2.51}, "bulk": {"Re–Re": 2.74}}, "roomiest_hole's_radius_A": {"bicrystal": 2.1, "bulk": 1.94}}, "r²SCAN_sites": {"about": "The 12 most disturbed of the boundary's unlike sites, and then the bulk's.", "columns": ["element", "height_over_the_boundary_A", "in_each_repeat", "bonds", "shortest_bond_A", "mean_bond_A", "voronoi_volume_A3", "bader_charge_e"], "rows": [["Re", 0.44, 1, 11, 2.51, 2.7, 14.2, -0.07], ["Re", -1.23, 1, 12, 2.67, 2.76, 14.8, -0.05], ["Re", -0.95, 1, 12, 2.7, 2.77, 15.2, 0.02], ["Re", 0.21, 1, 13, 2.65, 2.87, 15.8, 0.03], ["Re", 0.16, 1, 11, 2.56, 2.73, 14.9, 0.0], ["Re", -2.39, 1, 11, 2.56, 2.73, 15.1, 0.02], ["Re", 2.54, 1, 11, 2.51, 2.66, 13.8, -0.02], ["Re", 2.86, 1, 13, 2.69, 2.86, 15.9, 0.0], ["Re", 1.27, 1, 12, 2.66, 2.72, 14.3, -0.02], ["Re", 1.67, 1, 12, 2.69, 2.76, 14.9, -0.03], ["Re", -2.05, 1, 12, 2.51, 2.82, 15.4, 0.03], ["Re", 4.95, 1, 12, 2.51, 2.78, 15.0, 0.02], ["Re", "bulk", null, 12, 2.74, 2.75, 14.7, 0.0]]}, "r²SCAN_other_forms": [{"repeat_in_coincidence_cells": 1, "boundary_energy_J_m2": 1.566, "excess_volume_A3_per_A2": 0.1}, {"repeat_in_coincidence_cells": 1, "boundary_energy_J_m2": 1.568, "excess_volume_A3_per_A2": 0.09}], "r²SCAN_structure": {"about": "The relaxed bicrystal, in Cartesian Å. One boundary lies at z = 14.24, and the other at about 0.", "cell": [[2.758, 0.0, 0.0], [0.0, 10.545, 0.0], [0.0, 0.0, 28.486]], "atoms": ["Re 2.07 5.83 0.16", "Re 2.07 2.12 0.21", "Re 0.69 10.42 0.44", "Re 0.69 7.81 1.27", "Re 0.69 3.96 1.67", "Re 2.07 9.78 2.54", "Re 2.07 6.03 2.85", "Re 0.69 1.55 2.86", "Re 0.69 8.11 4.01", "Re 2.07 3.61 4.06", "Re 2.07 10.44 4.95", "Re 0.69 5.74 5.21", "Re 0.69 2.01 5.76", "Re 2.07 7.93 6.30", "Re 2.07 4.10 6.85", "Re 0.69 10.08 7.26", "Re 0.69 6.25 7.92", "Re 2.07 1.72 8.18", "Re 2.07 8.44 8.94", "Re 0.69 3.88 9.22", "Re 0.69 0.09 9.89", "Re 2.07 6.04 10.29", "Re 2.07 2.20 10.94", "Re 0.69 8.19 11.34", "Re 0.69 4.40 11.86", "Re 2.07 10.33 12.19", "Re 2.07 6.64 13.01", "Re 0.69 2.05 13.29", "Re 0.69 4.71 14.40", "Re 0.69 8.42 14.45", "Re 2.07 0.13 14.68", "Re 2.07 2.73 15.51", "Re 2.07 6.58 15.91", "Re 0.69 0.77 16.78", "Re 0.69 4.51 17.09", "Re 2.07 9.00 17.10", "Re 2.07 2.44 18.25", "Re 0.69 6.93 18.31", "Re 0.69 0.11 19.20", "Re 2.07 4.80 19.46", "Re 2.07 8.54 20.00", "Re 0.69 2.62 20.54", "Re 0.69 6.45 21.10", "Re 2.07 0.46 21.50", "Re 2.07 4.30 22.16", "Re 0.69 8.82 22.43", "Re 0.69 2.10 23.18", "Re 2.07 6.67 23.47", "Re 2.07 10.46 24.13", "Re 0.69 4.50 24.54", "Re 0.69 8.35 25.19", "Re 2.07 2.35 25.58", "Re 2.07 6.14 26.10", "Re 0.69 0.22 26.44", "Re 0.69 3.91 27.26", "Re 2.07 8.49 27.53"]}, "run_times": ["search for the boundary's low forms, on the learned potential NEP89 (in LAMMPS) and the learned potential PET-MAD, 4 runs: 303 to 502 s each on 16 vCPUs (AMD EPYC).", "r²SCAN relaxation of the bulk, in our DFT code (2 atoms): 26 s on 16 vCPUs (AMD EPYC).", "r²SCAN relaxation of one form of the boundary, with single points of it and of the perfect crystal, in our DFT code, 3 runs (46 to 56 atoms): 157 to 589 s each on 16 vCPUs (AMD EPYC, Intel Xeon).", "r²SCAN single points of the bicrystal and the perfect crystal, in our DFT code, 3 runs (24 to 56 atoms): 447 to 3,960 s each on 16 vCPUs (AMD EPYC, Intel Xeon).", "search for the weakest cut, on the learned potential PET-MAD (56 atoms): 92 s on 16 vCPUs (AMD EPYC).", "r²SCAN relaxation and single point of the cleaved cell, in our DFT code, 3 runs (28 to 56 atoms): 632 to 1,540 s each on 16 vCPUs (AMD EPYC, AMD EPYC 9755, Intel Xeon).", "PBEsol relaxation of the bulk, in our DFT code (2 atoms): 17 s on 16 vCPUs (AMD EPYC).", "PBEsol single points of the bicrystal and the perfect crystal, in our DFT code (56 atoms): 872 s on 16 vCPUs (Intel Xeon 6975P-C).", "PBEsol single point of the cleaved cell, in our DFT code (56 atoms): 490 s on 16 vCPUs (Intel Xeon 6975P-C).", "RPBE relaxation of the bulk, in our DFT code (2 atoms): 18 s on 16 vCPUs (AMD EPYC).", "RPBE single points of the bicrystal and the perfect crystal, in our DFT code (56 atoms): 517 s on 16 vCPUs (AMD EPYC).", "RPBE single point of the cleaved cell, in our DFT code (56 atoms): 450 s on 16 vCPUs (Intel Xeon 6975P-C).", "search for the perfect crystal's weakest flat cut, on the learned potential PET-MAD (28 atoms): 48 s on 8 vCPUs (AMD EPYC)."]}